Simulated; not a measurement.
{"series": "Permittivity and gap: a (hkl) superlattice of rutile TiO₂ and ZrO₂, with 1 and 1 planes of cations in turn, stress-free", "what_changes": "the layers' plane", "about": "These values are gathered from the members' own records, and the series may have further members that aren't given here. A pair of members is compared in the methods that have both. The methods disagree on it if two put it in opposite orders, each by more than any stated margin, and it's otherwise too close to tell if one is within that margin. Signs are counted likewise. A percentage is null where the mean size is within the margin. Agreement between methods doesn't show that they're right.", "quantities": [{"quantity": "1000 over the static permittivity normal to the layers", "methods_and_checks": ["DFT in VASP at 0 K, in small ordered cells, from structures that the learned potential PET-MAD proposed. Each functional has its own relaxations. A ferroelectric cell's permittivity is that of one frozen domain. So a dopant or strain that makes it more polar can lower it here, and yet raise it at room temperature, by bringing the Curie point nearer. No such permittivity has a check against measurements. Of the checks against measurements that bear on such cells, r²SCAN+rVV10 passed 1 and missed 2, as the members' records say. None was of a superlattice. Undoped rutile TiO₂ is much too soft here. Its permittivity in r²SCAN+rVV10 is about 270 along a and 440 along c, against a measured 90 and 167 at room temperature, and 115 and 251 at 4 K (Samara and Peercy). So it probably turns polar too readily with strain or dopants. In PBEsol even the stress-free crystal distorts, by its vibration at (½, ½, ¼), which the real one doesn't."], "members": [{"member": "(001)", "note": "By formal charges, its ions' shifts give a polarisation in µC/cm² of 22.5 in r²SCAN+rVV10, 23.5 in PBEsol and 21 in the LDA. Its own record lists a doubt.", "r²SCAN+rVV10": 22.4, "PBEsol": 23.5, "LDA": 22.0}, {"member": "(100)", "note": "By formal charges, its ions' shifts give a polarisation in µC/cm² of 22.5 in r²SCAN+rVV10, 23.5 in PBEsol and 21 in the LDA. Its own record lists a doubt.", "r²SCAN+rVV10": 23.7, "PBEsol": 23.7, "LDA": 24.1}, {"member": "(101)", "note": "By formal charges, its ions' shifts give a polarisation in µC/cm² of 15.3 in r²SCAN+rVV10, 16.4 in PBEsol and 13.5 in the LDA. Its own record lists a doubt.", "r²SCAN+rVV10": 16.2, "PBEsol": 15.0, "LDA": 15.7}, {"member": "(110)", "note": "By formal charges, its ions' shifts give a polarisation in µC/cm² of 18.5 in r²SCAN+rVV10, 19.1 in PBEsol and 19.6 in the LDA. Its own record lists a doubt.", "r²SCAN+rVV10": 19.2, "PBEsol": 18.5, "LDA": 18.9}], "agreement": {"margin": 0.4, "all methods": {"on_each_member's_sign": {"agree": 4, "disagree": 0}, "on_each_pair's_order": {"agree": 5, "disagree": 0, "too_close_to_tell": 1}}, "PBEsol against r²SCAN+rVV10": {"on_each_member's_sign": {"agree": 4, "disagree": 0}, "on_each_pair's_order": {"agree": 5, "disagree": 0, "too_close_to_tell": 1}, "mean_difference": -0.2, "mean_absolute_difference_as_percent_of_the_mean_size": 3.7, "mean_absolute_difference_in_changes_between_members_as_percent_of_their_mean_size": 29.6}, "LDA against r²SCAN+rVV10": {"on_each_member's_sign": {"agree": 4, "disagree": 0}, "on_each_pair's_order": {"agree": 6, "disagree": 0}, "mean_difference": -0.2, "mean_absolute_difference_as_percent_of_the_mean_size": 2.0, "mean_absolute_difference_in_changes_between_members_as_percent_of_their_mean_size": 10.9}}}, {"quantity": "1000 over the mean static permittivity", "methods_and_checks": ["DFT in VASP at 0 K, in small ordered cells, from structures that the learned potential PET-MAD proposed. Each functional has its own relaxations. A ferroelectric cell's permittivity is that of one frozen domain. So a dopant or strain that makes it more polar can lower it here, and yet raise it at room temperature, by bringing the Curie point nearer. No such permittivity has a check against measurements. Of the checks against measurements that bear on such cells, r²SCAN+rVV10 passed 1 and missed 2, as the members' records say. None was of a superlattice. Undoped rutile TiO₂ is much too soft here. Its permittivity in r²SCAN+rVV10 is about 270 along a and 440 along c, against a measured 90 and 167 at room temperature, and 115 and 251 at 4 K (Samara and Peercy). So it probably turns polar too readily with strain or dopants. In PBEsol even the stress-free crystal distorts, by its vibration at (½, ½, ¼), which the real one doesn't."], "members": [{"member": "(001)", "note": "By formal charges, its ions' shifts give a polarisation in µC/cm² of 22.5 in r²SCAN+rVV10, 23.5 in PBEsol and 21 in the LDA. Its own record lists a doubt.", "r²SCAN+rVV10": 23.3, "PBEsol": 23.6, "LDA": 23.3}, {"member": "(100)", "note": "By formal charges, its ions' shifts give a polarisation in µC/cm² of 22.5 in r²SCAN+rVV10, 23.5 in PBEsol and 21 in the LDA. Its own record lists a doubt.", "r²SCAN+rVV10": 23.3, "PBEsol": 23.6, "LDA": 23.3}, {"member": "(101)", "note": "By formal charges, its ions' shifts give a polarisation in µC/cm² of 15.3 in r²SCAN+rVV10, 16.4 in PBEsol and 13.5 in the LDA. Its own record lists a doubt.", "r²SCAN+rVV10": 19.4, "PBEsol": 19.5, "LDA": 17.1}, {"member": "(110)", "note": "By formal charges, its ions' shifts give a polarisation in µC/cm² of 18.5 in r²SCAN+rVV10, 19.1 in PBEsol and 19.6 in the LDA. Its own record lists a doubt.", "r²SCAN+rVV10": 16.4, "PBEsol": 16.2, "LDA": 12.6}], "agreement": {"margin": 0.4, "all methods": {"on_each_member's_sign": {"agree": 4, "disagree": 0}, "on_each_pair's_order": {"agree": 5, "disagree": 0, "too_close_to_tell": 1}}, "PBEsol against r²SCAN+rVV10": {"on_each_member's_sign": {"agree": 4, "disagree": 0}, "on_each_pair's_order": {"agree": 5, "disagree": 0, "too_close_to_tell": 1}, "mean_difference": 0.125, "mean_absolute_difference_as_percent_of_the_mean_size": 1.1, "mean_absolute_difference_in_changes_between_members_as_percent_of_their_mean_size": 6.9}, "LDA against r²SCAN+rVV10": {"on_each_member's_sign": {"agree": 4, "disagree": 0}, "on_each_pair's_order": {"agree": 5, "disagree": 0, "too_close_to_tell": 1}, "mean_difference": -1.52, "mean_absolute_difference_as_percent_of_the_mean_size": 7.4, "mean_absolute_difference_in_changes_between_members_as_percent_of_their_mean_size": 55.7}}}, {"quantity": "the permittivity between fields of ±1 MV/cm normal to the layers", "methods_and_checks": ["DFT in VASP at 0 K, in small ordered cells, from structures that the learned potential PET-MAD proposed. Each functional has its own relaxations. Of the checks against measurements that bear on such cells, r²SCAN+rVV10 passed none and missed 1, as the members' records say. None was of a superlattice."], "members": [{"member": "(001)", "note": "Its own record lists a doubt.", "r²SCAN+rVV10": 47.8, "PBEsol": 42.9, "LDA": 47.3}, {"member": "(100)", "note": "Its own record lists a doubt.", "r²SCAN+rVV10": 42.1, "PBEsol": 42.1, "LDA": 41.6}, {"member": "(101)", "note": "Its own record lists a doubt.", "r²SCAN+rVV10": 61.4, "PBEsol": 66.0, "LDA": 62.9}, {"member": "(110)", "note": "Its own record lists a doubt.", "r²SCAN+rVV10": 51.7, "PBEsol": 53.7, "LDA": 52.4}], "agreement": {"margin": 1.8, "all methods": {"on_each_member's_sign": {"agree": 4, "disagree": 0}, "on_each_pair's_order": {"agree": 5, "disagree": 0, "too_close_to_tell": 1}}, "PBEsol against r²SCAN+rVV10": {"on_each_member's_sign": {"agree": 4, "disagree": 0}, "on_each_pair's_order": {"agree": 5, "disagree": 0, "too_close_to_tell": 1}, "mean_difference": 0.425, "mean_absolute_difference_as_percent_of_the_mean_size": 5.7, "mean_absolute_difference_in_changes_between_members_as_percent_of_their_mean_size": 49.4}, "LDA against r²SCAN+rVV10": {"on_each_member's_sign": {"agree": 4, "disagree": 0}, "on_each_pair's_order": {"agree": 6, "disagree": 0}, "mean_difference": 0.3, "mean_absolute_difference_as_percent_of_the_mean_size": 1.6, "mean_absolute_difference_in_changes_between_members_as_percent_of_their_mean_size": 11.7}}}, {"quantity": "the gap, in eV", "methods_and_checks": ["DFT in VASP at 0 K, in small ordered cells, from structures that the learned potential PET-MAD proposed. Each functional has its own relaxations, but for the hybrids and any G₀W₀, which are on the r²SCAN+rVV10 structures. Of the checks against measurements that bear on such cells, HSE06 passed 1 and missed none, as the members' records say. None was of a superlattice."], "members": [{"member": "(001)", "note": "Its own record lists a doubt.", "r²SCAN+rVV10": 3.01, "PBEsol": 2.62, "LDA": 2.54, "HSE06": 4.21, "dielectric-dependent hybrid": 4.2}, {"member": "(100)", "note": "Its own record lists a doubt.", "r²SCAN+rVV10": 3.01, "PBEsol": 2.62, "LDA": 2.54, "HSE06": 4.21, "dielectric-dependent hybrid": 4.2}, {"member": "(101)", "note": "Its own record lists a doubt.", "r²SCAN+rVV10": 2.87, "PBEsol": 2.52, "LDA": 2.41, "HSE06": 4.08, "dielectric-dependent hybrid": 4.0}, {"member": "(110)", "note": "Its own record lists a doubt.", "r²SCAN+rVV10": 2.76, "PBEsol": 2.39, "LDA": 2.34, "HSE06": 3.97, "dielectric-dependent hybrid": 3.95}], "agreement": {"margin": 0.02, "all methods": {"on_each_member's_sign": {"agree": 4, "disagree": 0}, "on_each_pair's_order": {"agree": 5, "disagree": 0, "too_close_to_tell": 1}}, "PBEsol against r²SCAN+rVV10": {"on_each_member's_sign": {"agree": 4, "disagree": 0}, "on_each_pair's_order": {"agree": 5, "disagree": 0, "too_close_to_tell": 1}, "mean_difference": -0.375, "mean_absolute_difference_as_percent_of_the_mean_size": 12.9, "mean_absolute_difference_in_changes_between_members_as_percent_of_their_mean_size": 15.7}, "LDA against r²SCAN+rVV10": {"on_each_member's_sign": {"agree": 4, "disagree": 0}, "on_each_pair's_order": {"agree": 5, "disagree": 0, "too_close_to_tell": 1}, "mean_difference": -0.455, "mean_absolute_difference_as_percent_of_the_mean_size": 15.6, "mean_absolute_difference_in_changes_between_members_as_percent_of_their_mean_size": 18.0}, "HSE06 against r²SCAN+rVV10": {"on_each_member's_sign": {"agree": 4, "disagree": 0}, "on_each_pair's_order": {"agree": 5, "disagree": 0, "too_close_to_tell": 1}, "mean_difference": 1.21, "mean_absolute_difference_as_percent_of_the_mean_size": 41.4, "mean_absolute_difference_in_changes_between_members_as_percent_of_their_mean_size": 4.5}, "dielectric-dependent hybrid against r²SCAN+rVV10": {"on_each_member's_sign": {"agree": 4, "disagree": 0}, "on_each_pair's_order": {"agree": 5, "disagree": 0, "too_close_to_tell": 1}, "mean_difference": 1.18, "mean_absolute_difference_as_percent_of_the_mean_size": 40.3, "mean_absolute_difference_in_changes_between_members_as_percent_of_their_mean_size": 20.2}}}]}